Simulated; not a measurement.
{"formula": "Y2Cu2Al", "space_group": "Immm", "property": "relaxed structure and formation energy", "method": {"name": "r²SCAN", "program": "dft", "known_error": "On alloys and other crystals with few anions or none in our tests, it missed measured formation enthalpies by 0.05 eV per atom and volumes by 1.5% on average. Its competing phases and elements may have used one too. Put on one zero, their energies agreed within 0.13 meV per atom in nine of ten, but about one magnetic run in fifty ended in another state."}, "notes": ["A learned potential took the relaxation's first steps, and DFT finished it. No distortion of lower symmetry was looked for, except any that an order of spins or orbitals brings, so the crystal may be unstable against one.", "The hull is built from a list of measured and predicted phases of these elements, in the same method. Most of those were relaxed by a learned potential and then loosely by DFT, which in a few left the potential's cell as it was.", "In our tests the cohesive energies of 22 transition metals missed by 0.4 eV per atom on average, and a compound carries its elements' errors in proportion.", "The states at the Fermi level are averaged over about 0.1 eV.", "The formation energy is relative to hcp Y (ferromagnetic in r²SCAN, unlike the real metal; the moments lower it by about 40 meV per atom), fcc Cu and fcc Al."], "caution": "Some of these results are doubtful; see the notes after them.", "values": {"formation_energy_eV_per_atom": -0.375, "energy_above_hull_meV_per_atom": 11, "cohesive_energy_eV_per_atom": 4.3, "band_gap_eV": 0.0, "states_at_fermi_level_per_eV_per_atom": 0.69, "unenhanced_sommerfeld_coefficient_mJ_per_K2_per_mol_of_atoms": 1.63, "density_g_per_cm3": 5.52, "volume_Å3_per_atom": 19.97, "magnetic_order": "ferromagnetic", "kind_of_order_is_decided_in_this_method": false, "net_moment_μB_per_formula_unit": 0.43, "dimensions_of_bonding": 3, "is_polar": false, "nearest_neighbours_Å": {"Cu–Cu": 2.56, "Cu–Al": 2.57, "Y–Cu": 2.98}, "neighbours": {"Y": "6 Cu (2 at 2.98 and 4 at 3.00 Å), 4 Al (2 at 3.26 and 2 at 3.33 Å) and 5 Y (1 at 3.45 and 4 at 3.57 Å)", "Cu": "2 Cu at 2.56 and 2.96 Å, 2 Al at 2.57 Å and 6 Y (2 at 2.98 and 4 at 3.00 Å)", "Al": "4 Cu at 2.57 Å and 8 Y (4 at 3.26 and 4 at 3.33 Å) [icosahedron]"}, "lowest_mixture_of_other_formulas": [{"formula": "YCuAl", "space_group": "P-62m", "share_of_atoms": 0.6, "formation_energy_eV_per_atom": -0.483, "structure_is_from": "the Materials Project"}, {"formula": "YCu", "space_group": "Pnma", "share_of_atoms": 0.4, "formation_energy_eV_per_atom": -0.242, "structure_is_from": "the Materials Project"}], "energy_above_that_mixture_meV_per_atom": 11}, "structure": {"cell": {"a": 4.195, "b": 5.526, "c": 8.614}, "sites": [["Y", "4i", 0, 0, 0.2995], ["Cu", "4g", 0, 0.2681, 0], ["Al", "2b", 0, 0.5, 0.5]], "relaxed_in": "r²SCAN", "before_relaxation": {"source": "a calculated one from the Alexandria database", "space_group": "Immm", "cell": {"a": 4.192, "b": 5.559, "c": 8.701}, "sites": [["Y", "4i", 0, 0, 0.3], ["Cu", "4g", 0, 0.2674, 0], ["Al", "2b", 0, 0.5, 0.5]]}}, "notes_on_the_results": {"notes": ["Another structure of this formula, one built by analogy with a form of Y₂Cu₂In, in space group P4/mbm, lies 26 meV per atom above the crystal.", "The relaxed crystal is itself among the listed phases, one from Alexandria.", "The magnetic order is undecided, since the lowest states are too close to rank with confidence. DFT often gives a metal weak moments that the real one lacks, so this one's may not be real."]}, "run_times": {"relaxation_and_ground_state": ["The learned potential PET-MAD, first guess at the structure, which DFT may not use (5 atoms): 9 s on 4 vCPUs (AMD EPYC).", "r²SCAN single point, 11 runs: from 10 s (5 atoms, 96 k-points, spin-polarised) to 66 s (10 atoms, 160 k-points, spin-polarised, light settings) on 4 vCPUs (AMD EPYC), summing to 3.9 min.", "r²SCAN single point, 2 runs (10 atoms, spin-polarised, light settings): 16 s (192 k-points) and 22 s (216 k-points) on 16 vCPUs (AMD EPYC).", "r²SCAN relaxation, 3 runs (5 atoms): from 13 s (864 k-points, 5 steps) to 45 s (540 k-points, spin-polarised, 9 steps) on 16 vCPUs (AMD EPYC), summing to 77 s.", "r²SCAN single point with band energies (5 atoms, 864 k-points, bands at 331 k-points, spin-polarised): 19 s on 16 vCPUs (AMD EPYC).", "Together these used 52 vCPU-minutes."]}}